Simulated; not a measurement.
{"formula": "Sc6RhTe2", "space_group": "P-62m", "property": "Bader charges", "method": {"name": "r²SCAN, with Bader's analysis of the density", "program": "our DFT code", "known_error": "In our tests on over 100 crystals, our DFT code's and VASP's mean charges of an element differed by 0.01 e in the median, and by about 0.3 e at most, in perchlorates, where our DFT code's match a calculation with all the electrons."}, "notes": ["A Bader charge is not an oxidation state: in a salt it's usually smaller, and in an alloy it also counts how the atoms share the space.", "Our own script averages the atoms' charges, and gives any maximum of the density on a bond between two like atoms of a non-metal or metalloid to those atoms.", "Electrons between the atoms, as in an electride, count as an atom's unless the density has a maximum there.", "The values leave out spin–orbit coupling."], "caution": "The crystal's structure or ground state is in some doubt; see the notes after the results.", "values": {"mean_charges_e": {"Sc": 1.23, "Rh": -3.52, "Te": -1.92}, "mean_basin_volumes_Å3": {"Sc": 14.3, "Rh": 37.9, "Te": 37.4}}, "structure": {"cell": {"a": 7.771, "c": 3.795}, "sites": [["Sc", "3f", 0.3913, 0, 0], ["Sc", "3g", 0.7592, 0, 0.5], ["Rh", "1a", 0, 0, 0], ["Te", "2d", "1/3", "2/3", 0.5]], "relaxed_in": "r²SCAN", "starting_structure": "a measured one from the Crystallography Open Database"}, "ground_state": {"method": "r²SCAN", "program": "our DFT code", "energy_above_hull_meV_per_atom": 0, "magnetic_order": "ferromagnetic", "kind_of_order_is_decided_in_this_method": false}, "notes_on_the_results": {"notes": ["The remaining notes are on the crystal's structure and ground state.", "The magnetic order is undecided, since the lowest states are too close to rank with confidence. DFT often gives a metal weak moments that the real one lacks, so this one's may not be real."]}, "run_times": {"this_property": ["Our DFT code, r²SCAN single point with Bader charges (9 atoms, 637 k-points, spin-polarised): 59 s on 4 vCPUs (AMD EPYC)."]}}